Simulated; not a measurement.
{"formula": "V2O5", "space_group": "Pmmn", "property": "point defect", "of": {"defect": "Co on V's site"}, "method": {"name": "r²SCAN+rVV10 supercell at one k-point, searched from several starting structures in PBEsol, corrected for its size, and set against HSE06's band edges", "program": "VASP 6.6.1, with our DFT code for the band edges and the permittivity, and pydefect 0.10.1 for the correction", "known_error": "Twenty-nine levels of Ti to Cu, nearly all in tetrahedral semiconductors, were 0.2 eV from measured ones on average, but both in gaps of over 3.5 eV were 0.8 too high; formation energies were 0.5 eV off for Schottky and Frenkel pairs, nearly all in halides, and a like calculation of neutral oxygen vacancies was 0.8 eV off."}, "notes": ["Charges from +4 to −4 were calculated, in a supercell of 112 atoms whose images lie 11.0 Å apart. There, at one mean-value k-point, away from Γ, VASP relaxed 43 defect structures with PBEsol, and then, with r²SCAN+rVV10, the best at each charge that the defect held. A relaxation stops, often at its first step in the second functional, once it is predicted to gain under 4 meV more in the first or 8 meV in the second, and that gain is counted. One that runs out of steps may have up to 50 meV left. The size correction (after Kumagai and Oba) uses a static permittivity of 5 to 27 by axis.", "Where Co has a partly filled d or f shell, its levels are less sure, since r²SCAN misplaces such a shell.", "The remaining notes are on the crystal's structure and ground state.", "A real form can lie above another if it is made at high pressure or temperature. DFT can also misrank two forms, as r²SCAN puts rutile above anatase, and hcp Co above bcc.", "In our tests on thirteen oxides of pentavalent V, the gap in r²SCAN was from 13% narrower than the measured one to 30% wider, and more often wider."], "caution": "Some of these results are doubtful; see the notes after them.", "values": {"host_band_gap_eV": 3.26, "stable_charges": [4, 3, 2, 0, -1], "further_charges_may_be_stable": true, "transition_levels": [{"charges": "+4/+3", "above_valence_band_eV": 0.65, "below_conduction_band_eV": 2.61}, {"charges": "+3/+2", "above_valence_band_eV": 1.35, "below_conduction_band_eV": 1.91}, {"charges": "+2/0", "above_valence_band_eV": 1.66, "below_conduction_band_eV": 1.61}, {"charges": "0/-1", "above_valence_band_eV": 2.09, "below_conduction_band_eV": 1.18}], "formation_energy_with_fermi_level_at_valence_band_top_eV": {"+4": -2.54, "+3": -1.88, "+2": -0.53, "+1": 1.32, "0": 2.78, "-1": 4.87, "-2": 8.61}, "formation_energy_with_fermi_level_in_mid_gap_eV": 2.73, "growth_for_these_energies": {"favours_the_defect": "most", "chemical_potentials_from_elements_at_0_K_eV": {"Co": -2.0, "V": -5.98}, "in_equilibrium_with": ["solid V₃O₇ from the Materials Project", "solid CoV₂O₆ from the Materials Project"]}, "unpaired_electrons": {"+4": 2, "+3": 1, "+2": 2, "0": 2, "-1": 5}}, "structure": {"origin_choice": 2, "cell": {"a": 3.535, "b": 11.563, "c": 4.222}, "sites": [["V", "4e", 0.25, 0.1018, 0.1119], ["O", "2a", 0.25, 0.25, 0.0065], ["O", "4e", 0.25, 0.1032, 0.4852], ["O", "4e", 0.25, 0.5687, 0.9962]], "relaxed_in": "r²SCAN+rVV10", "starting_structure": "a measured one from the Crystallography Open Database"}, "ground_state": {"method": "r²SCAN+rVV10", "program": "our DFT code", "energy_above_hull_meV_per_atom": 13, "magnetic_order": "none"}, "notes_on_the_results": {"notes": ["Aligned by the mean electrostatic potential, HSE06's valence-band top lies 0.66 eV below r²SCAN+rVV10's, and its conduction-band bottom 0.59 eV above r²SCAN+rVV10's, whose gap is 2.01 eV with the supercell's settings. Unless it is said below, a deep level stays put while those edges move, so its depth changes by that edge's shift.", "The level (+2/0) takes more than one electron at once (negative U), and there the charge +1 lies 0.19 eV higher.", "At a charge of −1, with five unpaired electrons and 64% of the atoms' spin on one Co, it has 4 O at 1.69 to 1.91 Å, where V had 4 O at 1.58 to 1.87 Å. At a charge of 0, with two unpaired electrons and 94% of the atoms' spin on one Co and one O, it has 5 O at 1.61 to 1.86 Å, where V had 5 O at 1.58 to 2.03 Å, and lies 0.3 Å off the site. At a charge of +2, with two unpaired electrons and 67% of the atoms' spin on two O, it has 6 O at 1.79 to 1.97 Å, where V had 5 O at 1.58 to 2.03 Å, and lies 0.6 Å off the site, and one O atom has moved 1.2 Å towards the defect's site. At a charge of +3, with one unpaired electron and 62% of the atoms' spin on one Co and one O, it has 5 O at 1.75 to 1.99 Å, where V had 5 O at 1.58 to 2.03 Å (of which 1 O is now 2.14 Å away), and lies 0.7 Å off the site, and one O atom has moved 1.3 Å towards the defect's site. At a charge of +4, with two unpaired electrons and 41% of the atoms' spin on one Co, it has 5 O at 1.69 to 2.00 Å, where V had 5 O at 1.58 to 2.03 Å (of which 1 O is now 2.19 Å away), and lies 0.7 Å off the site, and one O atom has moved 1.4 Å towards the defect's site.", "At a charge of +1 the defect can capture an electron from the conduction-band bottom, which frees 1.80 eV. Its luminescence isn't settled, since with the atoms held the charge of 0 didn't stay on the defect, so these numbers are only for information. The atoms then move, by 10.0 amu^½ Å in mass-weighted distance, and give 1.26 eV to phonons, so the emission peaks at 0.54 eV. Of that relaxation, 0.10 eV is the correction for the cell's size, mostly for the ions' polarisation beyond it. The motion and its forces are only those within the cell. By the forces that set off that motion, the phonons' mean energy is 20 meV, and so the Huang–Rhys factor is 62. That makes the band 0.38 eV wide at half its height in the cold, and 0.62 eV at 300 K. The two states' parabolas cross 0.06 eV up, which is the classical barrier to capture without light. Any error in HSE06's gap passes into these energies. This capture is at the level (+1/0), 1.46 eV above the valence-band top and 1.80 eV below the conduction-band bottom. That isn't among the levels above, since the state at a charge of +1 misses being stable by 0.19 eV where it comes nearest. In that state, with one unpaired electron and 78% of the atoms' spin on two O, it has 6 O at 1.85 to 2.04 Å, where V had 5 O at 1.58 to 2.03 Å, and lies 0.5 Å off the site, and one O atom has moved 1.1 Å towards the defect's site.", "These numbers aren't settled, and are only for information. With the Fermi level at the valence-band top, the formation energy came out at 15.96 eV at a charge of −4.", "O₂ is taken as no richer than at 1000 K and 1 bar, and all else is at 0 K. With the Fermi level less than 0.63 eV above the valence-band top its energy is below zero, so it would form until it had pushed the Fermi level back.", "The level (+4/+3) lies inside r²SCAN's own valence band, and would leave the gap if it moved with that edge to HSE06's. No charge more positive than +4 was calculated, though it may reach one, so a level may be missing, and the formation energy too high. Only the nearest neighbours are listed, so longer bonds may be left out. In such a compound of V, HSE06's gap may be too wide as well as too narrow, and the levels' depths err with it. The edges' error also passes into the formation energies of charged states, and of those with a shallow or localised carrier.", "The remaining notes are on the crystal's structure and ground state.", "The crystal's relaxation began in space group Pmn2_1 with 14 atoms in the primitive cell, and ended within 0.03 Å of the higher symmetry of space group Pmmn.", "The crystal lies 13 meV per atom above another structure of this formula, one from our own calculations in space group P4/n."]}, "run_times": {"this_property": ["Our DFT code, r²SCAN single point, 2 runs (14 atoms): 6 s (48 k-points) and 9 s (224 k-points) on 4 vCPUs (AMD EPYC).", "Our DFT code, r²SCAN single point with band energies (14 atoms, 48 k-points, bands at 97 k-points): 7 s on 16 vCPUs (AMD EPYC).", "Our DFT code, r²SCAN single point with band energies, 3 runs (14 atoms): from 8 s (48 k-points, bands at 31 k-points) to 9 s (120 k-points, bands at 4 k-points) on 4 vCPUs (AMD EPYC), summing to 25 s.", "Our DFT code, HSE06 single point with band energies (14 atoms, 64 k-points, bands at 3 k-points): 49 s on 16 vCPUs (AMD EPYC).", "Our DFT code, r²SCAN DFPT Γ-point phonons, permittivity and Born charges with their ground state (14 atoms, 100 k-points, further k-points of its own for the field's response): 31 s on 16 vCPUs (AMD EPYC).", "pydefect, finite-size charge corrections, 52 runs: 2 to 6 s each on 4 vCPUs, summing to 2.5 min.", "Its runs, timed or not, include those on the perfect crystal, and any on an element, but not those behind its hull of competing phases."]}}